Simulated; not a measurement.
{"formula": "MoRuB", "space_group": "Pnma", "property": "relaxed structure and formation energy", "method": {"name": "r²SCAN", "program": "dft", "known_error": "On alloys and other crystals with few anions or none in our tests, it missed measured formation enthalpies by 0.05 eV per atom and volumes by 1.5% on average. Its competing phases and elements may have used any of our builds. Put on one zero, their energies agreed within 0.13 meV per atom in nine of ten, but about one magnetic run in fifty ended in another state."}, "notes": ["A learned potential took the relaxation's first steps, and DFT finished it. No distortion of lower symmetry was looked for, except any that an order of spins or orbitals brings, so the crystal may be unstable against one.", "The hull is built from a list of measured and predicted phases of these elements, in the same method. Most of those were relaxed by a learned potential and then loosely by DFT, which in a few left the potential's cell as it was.", "In our tests the cohesive energies of 22 transition metals missed by 0.4 eV per atom on average, and a compound carries its elements' errors in proportion.", "The states at the Fermi level are averaged over about 0.1 eV.", "The formation energy is relative to bcc Mo, hcp Ru and α-rhombohedral B.", "Our list of phases has no other structure of this formula, so none was compared."], "structure": {"cell": {"a": 6.823, "b": 2.934, "c": 6.98}, "sites": [["Mo", "4c", 0.0246, 0.25, 0.1603], ["Ru", "4c", 0.1642, 0.25, 0.5446], ["B", "4c", 0.2543, 0.25, 0.8418]], "relaxed_in": "r²SCAN", "before_relaxation": {"source": "a calculated one from the Alexandria database", "space_group": "Pnma", "cell": {"a": 6.873, "b": 2.857, "c": 7.243}, "sites": [["Mo", "4c", 0.0107, 0.25, 0.1716], ["Ru", "4c", 0.1681, 0.25, 0.5342], ["B", "4c", 0.2653, 0.25, 0.8239]]}}, "values": {"formation_energy_eV_per_atom": -0.281, "energy_above_hull_meV_per_atom": 69, "cohesive_energy_eV_per_atom": 6.32, "band_gap_eV": 0.0, "states_at_fermi_level_per_eV_per_atom": 0.42, "unenhanced_sommerfeld_coefficient_mJ_per_K2_per_mol_of_atoms": 0.99, "density_g_per_cm3": 9.88, "volume_Å3_per_atom": 11.64, "magnetic_order": "none", "dimensions_of_bonding": 3, "is_polar": false, "nearest_neighbours_Å": {"Ru–B": 2.11, "Mo–B": 2.4}, "neighbours": {"Mo": "5 B (2 at 2.40, 2 at 2.46 and 1 at 2.72 Å), 4 Mo (2 at 2.70 and 2 at 2.93 Å) and 6 Ru (2 at 2.70, 3 at 2.84 and 1 at 2.85 Å)", "Ru": "3 B (2 at 2.11 and 1 at 2.16 Å), 6 Mo (2 at 2.70, 3 at 2.84 and 1 at 2.85 Å) and 4 Ru (2 at 2.75 and 2 at 2.93 Å) [1 more B at 2.91 Å]", "B": "3 Ru (2 at 2.11 and 1 at 2.16 Å) and 5 Mo (2 at 2.40, 2 at 2.46 and 1 at 2.72 Å)"}, "lowest_mixture_of_other_formulas": [{"formula": "MoB", "space_group": "I4_1/amd", "share_of_atoms": 0.667, "formation_energy_eV_per_atom": -0.525, "structure_is_from": "the Materials Project"}, {"formula": "Ru", "share_of_atoms": 0.333}], "energy_above_that_mixture_meV_per_atom": 69}, "notes_on_the_results": {"notes": ["Without a learned potential's first steps, DFT ends in a similar structure, which isn't clearly lower.", "No lower state came from starting with parallel or opposed spins."]}, "run_times": {"relaxation_and_ground_state": ["The learned potential PET-MAD, first guess at the structure, which DFT may not use (12 atoms): 19 s on 4 vCPUs (AMD EPYC).", "r²SCAN single point, 19 runs (12 atoms): from 7 s (240 k-points, light settings) to 22 s (216 k-points, spin-polarised, light settings) on 4 vCPUs (AMD EPYC), summing to 4.4 min.", "r²SCAN single point, 6 runs (spin-polarised, light settings): from 4 s (12 atoms, 224 k-points) to 19 s (24 atoms, 120 k-points) on 16 vCPUs, summing to 75 s.", "r²SCAN relaxation, 2 runs (12 atoms, 288 k-points): 11 s (4 steps) and 14 s (9 steps) on 16 vCPUs.", "r²SCAN relaxation (12 atoms, 108 k-points, 5 steps): 11 s on 4 vCPUs (AMD EPYC).", "r²SCAN single point with band energies (12 atoms, 330 k-points, bands at 286 k-points): 9 s on 16 vCPUs (Intel Xeon).", "Together these used 49 vCPU-minutes."]}}